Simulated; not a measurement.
{"formula": "Cr4MnRh15", "space_group": "P4/mmm", "property": "Bader charges", "method": {"name": "r²SCAN, with Bader's analysis of the density", "program": "our DFT code", "known_error": "In our tests on over 100 crystals, our DFT code's and VASP's mean charges of an element differed by 0.01 e in the median, and by about 0.3 e at most, in perchlorates, where our DFT code's match a calculation with all the electrons."}, "notes": ["A Bader charge is not an oxidation state: in a salt it's usually smaller, and in an alloy it also counts how the atoms share the space.", "Our own script averages the atoms' charges, and gives any maximum of the density on a bond between two like atoms of a non-metal or metalloid to those atoms.", "Electrons between the atoms, as in an electride, count as an atom's unless the density has a maximum there.", "The remaining notes are on the crystal's structure and ground state.", "r²SCAN puts the magnetic metals Cr, Fe and Co too low in energy beside many of their compounds, so one that has been made can seem unstable, most of all where that element is among its competing phases.", "r²SCAN can give a metal moments that are too large, or that the real one lacks, and can choose the wrong order."], "structure": {"cell": {"a": 3.79, "c": 18.949}, "sites": [["Cr", "2g", 0, 0, 0.2], ["Cr", "2g", 0, 0, 0.4005], ["Mn", "1a", 0, 0, 0], ["Rh", "1c", 0.5, 0.5, 0], ["Rh", "2e", 0, 0.5, 0.5], ["Rh", "2h", 0.5, 0.5, 0.2008], ["Rh", "2h", 0.5, 0.5, 0.4], ["Rh", "4i", 0, 0.5, 0.1014], ["Rh", "4i", 0, 0.5, 0.3003]], "relaxed_in": "r²SCAN", "starting_structure": "a calculated one from the Alexandria database"}, "values": {"mean_charges_e": {"Cr": 1.04, "Mn": 0.93, "Rh": -0.34}, "mean_basin_volumes_Å3": {"Cr": 9.6, "Mn": 9.9, "Rh": 14.9}}, "ground_state": {"method": "r²SCAN", "program": "our DFT code", "energy_above_hull_meV_per_atom": 3, "magnetic_order": "antiferromagnetic"}, "run_times": {"this_property": ["Our DFT code, r²SCAN single point with Bader charges (40 atoms, 256 k-points, spin-polarised): 1.9 min on 16 vCPUs (AMD EPYC)."]}}